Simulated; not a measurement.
{"formula": "Ba2Au2AsP", "space_group": "P-6m2", "property": "orbital make-up of the electronic states", "method": {"name": "r²SCAN+rVV10, with Löwdin's projections of the states", "program": "our DFT code", "known_error": "In our tests on 61 crystals, our DFT code and VASP agreed within 0.05 eV on a centre and 1 point on a share nine times in ten, but another choice of orbitals often changes a share by 10 to 60% of itself, and typically moves a centre by 0.1 eV, or by 0.3 for an early metal's d and 0.7 for a metal's p."}, "notes": ["Our DFT code projects the states on free atoms' orbitals, made orthogonal by Löwdin's method, and our own script averages over energy, so counts and shares are approximate.", "A shell's centre is the mean energy of the middle 80% of its filled states, over all its element's atoms, and its marks are the means around their 10% and 90% points. Its count includes its share of the bonds, so a formally empty shell has one too.", "Energies are from the Fermi level, and states are counted down to −12 eV, or −17 for Ba 5p, As 4s, As 4p and P 3p. A shell may have gaps between its marks, so its centre is a mean and needn't be a level. Weight in a distant band can pull a mark far out, and the centre too.", "Densities of states are of both spins, and are converged to about 5%, except beside narrow peaks and in dips. Those at the Fermi level are averaged over about 0.1 eV, so beside a steep edge they take in its tail.", "The rest of the states lies in shells that aren't named, such as most elements' outer s, or in no orbital, as between the atoms. Most metals' empty p shells aren't projected on, so their neighbours' counts and shares take in part of that weight.", "The empty d shell of Ba is projected on for the shares, and not for the counts.", "The d shell of Ba is wide enough to take in part of the neighbours' states, so its weight at the Fermi level can be too high.", "These states are calculated without spin–orbit coupling, which would split Au 5d and Ba 5p."], "caution": "The crystal's structure or ground state is in some doubt; see the notes after the results.", "structure": {"cell": {"a": 4.488, "c": 9.024}, "sites": [["Ba", "2g", 0, 0, 0.2458], ["Au", "1c", "1/3", "2/3", 0], ["Au", "1f", "2/3", "1/3", 0.5], ["As", "1d", "1/3", "2/3", 0.5], ["P", "1e", "2/3", "1/3", 0]], "relaxed_in": "r²SCAN+rVV10", "starting_structure": "a calculated one from the Open Quantum Materials Database"}, "values": {"filled_shells": {"Ba 5p": {"electrons_per_atom": 6.0, "centre_eV": -13.98, "lower_mark_eV": -14.3, "upper_mark_eV": -13.1}, "Au 5d": {"electrons_per_atom": 9.7, "centre_eV": -5.19, "lower_mark_eV": -6.1, "upper_mark_eV": -3.8}, "As 4s": {"electrons_per_atom": 1.8, "centre_eV": -11.18, "lower_mark_eV": -12.5, "upper_mark_eV": -6.2}, "As 4p": {"electrons_per_atom": 4.5, "centre_eV": -3.08, "lower_mark_eV": -6.2, "upper_mark_eV": -1.3}, "P 3p": {"electrons_per_atom": 4.5, "centre_eV": -3.13, "lower_mark_eV": -6.2, "upper_mark_eV": -1.4}}, "states_at_the_fermi_level_per_eV_per_atom": 0.06, "mean_states_per_eV_per_atom_in_ranges_from_the_fermi_level": {"−1.5 to 0 eV": 0.2, "−0.3 to 0 eV": 0.042, "0 to 0.3 eV": 0.12, "0 to 1.5 eV": 0.46}, "shares_at_the_fermi_level_percent": {"Ba 5d": 53, "As 4p": 17, "Au 5d": 7, "P 3p": 7, "the rest": 15}, "states_at_the_fermi_level_per_eV_per_atom_of_its_element": {"Ba 5d": 0.095, "Au 5d": 0.013, "As 4s": 0.001, "As 4p": 0.06, "P 3p": 0.026}}, "ground_state": {"method": "r²SCAN+rVV10", "program": "our DFT code", "energy_above_hull_meV_per_atom": 6, "magnetic_order": "none"}, "notes_on_the_results": {"notes": ["Within 1.5 eV of the Fermi level the density of states, per eV and atom and averaged over about 0.1 eV, is highest (1.00) at the lower end of that range. Within 1.5 eV of the Fermi level it is lowest (0.036) at −0.05 eV.", "The remaining notes are on the crystal's structure and ground state.", "The ground state's bands, in r²SCAN+rVV10, touch or overlap only slightly, and that functional can close a real gap."]}, "run_times": {"this_property": ["Our DFT code, r²SCAN+rVV10 single point with density of states, 2 runs (6 atoms, 256 k-points, 2,312-point k-mesh for the density of states): 17 to 19 s each on 16 vCPUs (AMD EPYC).", "Of these, the runs added for the analysis of the shells (methods run: r²SCAN+rVV10) used 5.1 vCPU-minutes.", "Of these, the runs added for the analysis of the Fermi level (methods run: r²SCAN+rVV10) used 4.5 vCPU-minutes.", "A calculation may also rest on runs that weren't added for it."]}}